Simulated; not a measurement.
{"formula": "MgCdO2", "space_group": "I-42d", "property": "band gap", "method": {"name": "HSE06, without phonons or spin–orbit coupling, but for the values that name the coupling", "program": "dft", "known_error": "In our tests on 31 oxides and halides of Zn, Cd, Ga, In, Ge, Sn or Sb, HSE06's gap was nearly always narrower than the measured one, by 0.55 eV on average."}, "caution": "The crystal's structure or ground state is in some doubt; see the notes after the results.", "structure": {"cell": {"a": 4.856, "c": 9.39}, "sites": [["Mg", "4a", 0, 0, 0], ["Cd", "4b", 0, 0, 0.5], ["O", "8d", 0.2089, 0.25, 0.125]], "relaxed_in": "r²SCAN", "starting_structure": "a calculated one from the Alexandria database"}, "values": {"band_gap_eV": 2.65, "gap_type": "direct", "valence_top_at": "Γ", "conduction_bottom_at": "Γ", "least_direct_gap_eV": 2.65, "band_gap_with_spin_orbit_eV": 2.65}, "ground_state": {"method": "r²SCAN", "program": "dft", "energy_above_hull_meV_per_atom": 111, "band_gap_eV": 1.67, "magnetic_order": "none"}, "notes_on_the_results": {"notes": ["Spin–orbit coupling doesn't change the gap in r²SCAN on this structure, and so is taken not to change HSE06's.", "The remaining notes are on the crystal's structure and ground state.", "Another structure of this formula, one from OQMD in space group R-3m, lies 53 meV per atom below the crystal."]}, "run_times": {"this_property": ["HSE06 single point with band energies (8 atoms, 75 k-points, bands at 4 k-points): 17 s on 16 vCPUs (AMD EPYC).", "r²SCAN+SOC single point with band energies (8 atoms, 75 k-points, with a search for the band edges over many further k-points): 18 s on 16 vCPUs (AMD EPYC).", "Together these used 9.3 vCPU-minutes.", "Of these, the runs added for a study of the band edges with spin–orbit coupling (methods run: r²SCAN+SOC) used 4.8 vCPU-minutes.", "A calculation may also rest on runs that weren't added for it."]}}